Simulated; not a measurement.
{"step": "Al(N(CH3)2)(Me-amd)* → Al(Me-amd)* + N(CH3)2*", "abbreviations": {"Me-amd": "N,N'-dimethylacetamidinate, C4H9N2"}, "face": "RhAl(110)", "about": "Part of a network of reactions for the thermal atomic layer deposition of RhAl on itself. The slab was cut from the crystal at rev-vdW-DF2's lattice (a = 2.990 Å), and is 6.4 Å thick, with its lowest 50% of atoms held and Al and Rh outermost. In rev-vdW-DF2 it had the lowest surface energy of 8 endings of 5 low-index faces that aren't polar, each in its smallest cell, at chemical potentials midway between those of the film's equilibria with its two neighbouring solids. In rev-vdW-DF2's tests of this slab with Cl, CO and an adatom, a finer k-mesh than the energies' moved an energy of adsorption by up to 0.04 eV (2.3%), a wider cell (where the site was the same) by 0.009 eV (0.5%), and more held layers by 0.06 eV (3.7%), where the percentages are of those energies' mean size.", "method": "Plane-wave PAW DFT in our DFT code. rev-vdW-DF2 made the structures and vibrations, from starts that learned potentials proposed, and r²SCAN+rVV10, optB88-vdW and RPBE are single points on those structures. optB88-vdW is close kin to rev-vdW-DF2, so their agreement shows little, and RPBE has no dispersion, so it binds large fragments too weakly. A star marks what is adsorbed. Each fragment is alone in its cell on a clean face, where a film that grows is crowded and rough. Energies are electronic, with no zero-point energy unless they say so. The slab is Al56Rh56, with its lowest 56 atoms held, in a cell of 1.77 nm² by 25 Å, with a dipole correction. Its k-mesh is 2×2 shifted for structures and 2×2 shifted for energies, which are extrapolated from a Gaussian smearing of 0.2 eV. Each energy had a search for lower electronic states. rev-vdW-DF2's also tested for a magnet, and the other methods have spin only where it found one. Wavenumbers are with the slab held still, so by the reduced mass the stretch of a bond to one of its atoms is too low, by up to about half where that atom is much the lighter. Reactants and products are each at their lowest found, and apart, from runs that aren't among those timed here. Atoms count as bonded within 1.22 times the sum of their covalent radii plus 0.1 Å, and hollows of different stacking aren't told apart.", "search": "The learned potential PET-MAD began 18 scans and 40 guesses with the bonds half made, and refined the lowest, which it also tried at 24 other places. Another learned potential climbed from 32 copies of the lowest tops. DFT tried 4 of the lowest paths, and a lower one may exist. Moves between sites and conformers are taken to be faster than the step. One calculator jumped between all these structures, which is the likely cause of any warning on its trajectory's energy.", "known_errors": ["Against 15 barriers of small molecules on Ru, Rh, Ir and NiAl, derived from measurements (three are those of functionals that match molecular beams, one of them RPBE), the mean absolute error was 0.41 eV (46% of the mean size) in rev-vdW-DF2, 0.50 (55%) in r²SCAN+rVV10, 0.35 (39%) in optB88-vdW and 0.16 (18%) in RPBE. On average rev-vdW-DF2 put the 7 from the gas 0.56 eV (77%) too low, the 5 splittings on the surface 0.29 eV (31%) too low and the 3 recombinations 0.28 eV (22%) too high. In rev-vdW-DF2, 29 differences between them of over 0.2 eV (0.87 on average) were 58% off, and 86% had the right sign. So rev-vdW-DF2 missed our pass mark (0.2 eV and 25%, with differences under 50% off and 85% right in sign). RPBE met it. Trends between faces are barely tested. No measured case had a halogen, a precursor or a large ligand, or was on Mo or a silicide.", "In all 26 whole reactions that were checked against tabulated enthalpies (of metal halides, carbonyls and RuO₄), all four methods put the way from the gaseous precursor to the film too far uphill, by a mean 1.6 to 1.9 eV a molecule (47% to 57% of the mean size). Their spread doesn't show this error, and how it's shared among the steps is unknown.", "A random 162 steps were searched again on PET-MAD alone, about three times as hard and from another seed. In rev-vdW-DF2 its top was over 0.1 eV lower (about 14% of a typical barrier) in 24, and that much higher in 11. Only 10 of the lower ones were converged saddles that lead to the products, and those were at most 0.5 eV lower.", "As a test of the program alone, VASP made r²SCAN+rVV10 single points on the same structures for 1099 steps of smaller fragments without spin. Its barriers differed from our DFT code's by a mean 0.004 eV (0.6% of their mean size), and by at most 0.03."], "outcome": "The top is a saddle that was converged on DFT's forces, with a negative curvature along its mode. DFT relaxations from its two sides gave the structures before and after it. Those could stop at 0.05 eV/Å, so either may be a shelf and no true minimum.", "top_above_the_reactants_eV": {"rev-vdW-DF2": 0.84, "r²SCAN+rVV10": 0.79, "optB88-vdW": 0.93, "RPBE": 0.88, "range": "0.14 eV, 16% of their mean size (0.14 eV without RPBE)"}, "reaction_energy_eV": {"rev-vdW-DF2": 0.42, "r²SCAN+rVV10": 0.36, "optB88-vdW": 0.53, "RPBE": 0.3, "range": "0.23 eV, 57% of their mean size (0.17 eV without RPBE)", "signs": "agree"}, "rates": {"about": "By transition-state theory, at kT/h over the highest in free energy of the top and the two sides, with no tunnelling, diffusion or count of equivalent paths. Where two fragments meet, a constant is per site, and is to be multiplied by both coverages. The adsorbate's atoms vibrate harmonically on a rigid slab, with imaginary modes and those under 50 cm⁻¹ raised to that, which understates the entropy of what is loosely bound.", "°C": [200, 300, 400], "forward": {"rev-vdW-DF2_zero_point_change_to_the_top_eV": -0.05, "rev-vdW-DF2_prefactor_over_the_top_at_300_°C_per_s": "9.0e+12", "log10_rate_constant_per_s": {"rev-vdW-DF2": [4.5, 6.0, 7.1], "r²SCAN+rVV10": [5.1, 6.5, 7.5], "optB88-vdW": [3.6, 5.2, 6.4], "RPBE": [4.1, 5.7, 6.8], "range": [1.5, 1.3, 1.1], "range_without_RPBE": [1.5, 1.3, 1.1]}}, "backward": {"rev-vdW-DF2_zero_point_change_to_the_top_eV": -0.01, "rev-vdW-DF2_prefactor_over_the_top_at_300_°C_per_s": "3.3e+12", "log10_rate_constant_per_s": {"rev-vdW-DF2": [8.1, 8.9, 9.5], "r²SCAN+rVV10": [8.1, 8.9, 9.4], "optB88-vdW": [8.4, 9.1, 9.6], "RPBE": [6.4, 7.5, 8.3], "range": [2.0, 1.6, 1.3], "range_without_RPBE": [0.3, 0.2, 0.2]}}}, "in_rev-vdW-DF2": {"apart": {"Al(N(CH3)2)(Me-amd)*": "Al to 2 Al and 2 Rh; N to 1 Al", "Al(Me-amd)*": "Al to 2 Al and 2 Rh", "N(CH3)2*": "N to 1 Al and 1 Rh"}, "along_the_path": {"before": {"eV_against_the_top_on_the_structures_mesh": -0.84, "parting_Al1–N6_Å": 1.94, "bonded": "Al to 2 Al and 2 Rh; N to 1 Al"}, "top": {"eV_against_the_top_on_the_structures_mesh": 0.0, "parting_Al1–N6_Å": 2.66, "bonded": "Al to 2 Al and 2 Rh; N to 1 Al"}, "after": {"eV_against_the_top_on_the_structures_mesh": -0.17, "parting_Al1–N6_Å": 3.47, "bonded": "Al to 2 Al and 2 Rh; N to 1 Al and 1 Rh"}}, "at_the_top": {"bonds_to_the_slab_Å": {"Al1–Rh(s)": [2.48, 2.57], "Al1–Al(s)": [2.68, 3.05], "N6–Al(s)": [1.99]}, "own_bonds_Å": {"C2–N6": 1.47, "N6–C7": 1.47, "Al1–N15": 1.95, "C11–N15": 1.45, "Al1–C16": 2.36, "N15–C16": 1.34, "C16–C17": 1.49, "Al1–N21": 1.93, "C16–N21": 1.34, "N21–C22": 1.44}, "bader_charge_e": 0.44, "bader_charges_e": {"Al1": 1.96, "C2": 0.3, "N6": -1.28, "C7": 0.3, "C11": 0.36, "N15": -1.35, "C16": 0.98, "C17": 0.01, "N21": -1.37, "C22": 0.37}, "work_function_eV": {"clean": 5.02, "with_it": 3.82}, "d_band_centre_of_the_bonded_atoms_when_clean_eV": -1.62, "largest_move_of_a_slab_atom_Å": 0.11, "wavenumbers_cm-1": "151i 24 37 46 52 80 83 89 96 117 138 147 167 198 203 241 252 263 268 277 302 314 338 476 500 553 578 585 794 888 930 1006 1009 1059 1061 1086 1094 1106 1114 1122 1136 1183 1246 1347 1366 1378 1380 1394 1399 1414 1418 1423 1426 1438 1440 1443 1444 1448 1496 1511 2759 2865 2891 2897 2901 2932 2944 2947 2950 2952 2962 2988 2993 3011 3057", "structure_Å": "Al1 0.00 0.00 1.91; C2 2.80 -1.03 2.79; H3 3.01 -0.04 2.37; H4 2.29 -0.88 3.77; H5 3.76 -1.55 2.98; N6 1.94 -1.82 1.89; C7 1.55 -3.05 2.61; H8 0.91 -3.70 1.97; H9 2.44 -3.63 2.91; H10 0.97 -2.80 3.52; C11 -1.83 -1.68 3.93; H12 -2.76 -1.19 4.26; H13 -1.47 -2.33 4.75; H14 -2.08 -2.32 3.08; N15 -0.82 -0.74 3.51; C16 -0.48 0.37 4.19; C17 -0.97 0.76 5.54; H18 -1.47 -0.08 6.05; H19 -1.69 1.59 5.44; H20 -0.14 1.12 6.16; N21 0.35 1.12 3.44; C22 0.92 2.38 3.84; H23 0.16 3.17 3.98; H24 1.50 2.29 4.78; H25 1.61 2.72 3.05; Al(s) -1.34 1.95 -0.02; Al(s) 1.20 -1.53 0.07; Rh(s) 1.10 1.06 -0.16; Rh(s) -1.27 -0.65 -0.13"}}, "notes": ["Whatever has over nine atoms other than H is in a wider cell than the rest. Each energy is taken against its own cell's clean slab."], "run_times": ["a search for a fragment's poses with the learned potential PET-MAD (137 atoms): 1,154 s on 16 vCPUs (AMD EPYC).", "a search for a step's saddles with the learned potential PET-MAD (137 atoms): 1,061 s on 16 vCPUs (AMD EPYC).", "rev-vdW-DF2 search for a saddle and its ends in our DFT code, with the learned potential PET-MAD choosing the steps, 2 runs (137 atoms): 854 to 1,434 s each on 16 vCPUs (AMD EPYC).", "rev-vdW-DF2 relaxation of a slab in our DFT code (112 atoms): 67 s on 16 vCPUs (AMD EPYC).", "rev-vdW-DF2 single point on a slab in our DFT code, with a search for lower electronic states, 3 runs (112 to 137 atoms): 44 to 894 s each on 16 vCPUs (AMD EPYC, Intel Xeon).", "r²SCAN+rVV10 single point on a slab in our DFT code, with a search for lower electronic states, 2 runs (112 to 137 atoms): 194 to 207 s each on 16 vCPUs (AMD EPYC).", "optB88-vdW single point on a slab in our DFT code, with a search for lower electronic states, 2 runs (112 to 137 atoms): 58 to 67 s each on 16 vCPUs (AMD EPYC).", "RPBE single point on a slab in our DFT code, with a search for lower electronic states, 2 runs (112 to 137 atoms): 45 to 115 s each on 16 vCPUs (AMD EPYC, Intel Xeon).", "searches for saddles and their ends with a learned potential, and not DFT (137 atoms): 29 s on one shared H100.", "rev-vdW-DF2 force constants of an adsorbate by finite differences in our DFT code, 5 runs (137 atoms): 1,221 to 2,039 s each on 16 vCPUs (AMD EPYC, Intel Xeon)."]}